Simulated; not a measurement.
{"formula": "BaSrPd2As2", "space_group": "P-3m1", "property": "plasma frequency and Fermi velocity", "method": {"name": "r²SCAN+rVV10", "program": "The DFT code and BoltzTraP2 26.3.1", "known_error": "In our tests on 28 metals, its plasma frequencies missed the measured ones by 13% in the median and were mostly too high, most of all in the magnets Fe and FeSn, at 1.7 and 2.6 times the measured."}, "notes": ["BoltzTraP2 interpolated the bands from 436 irreducible k-points. The sums over the Fermi surface are at 300 K, without spin–orbit coupling. The plasma frequency is Drude's, unscreened. All electrons are taken to have one mean free path λ, which isn't calculated. Correlations that make electrons heavier are left out."], "values": {"plasma_frequency_eV": 4.52, "rms_fermi_velocity_1e5_m_per_s": 5.3, "resistivity_times_mean_free_path_1e-16_ohm_m2": 17.1, "lowest_plasma_frequency_eV": 1.04, "highest_plasma_frequency_eV": 5.49, "resistivity_times_mean_free_path_along_best_axis_1e-16_ohm_m2": 12.2, "resistivity_times_mean_free_path_along_worst_axis_1e-16_ohm_m2": 84.8}, "structure": {"cell": {"a": 4.306, "c": 9.174}, "sites": [["Ba", "1a", 0, 0, 0], ["Sr", "1b", 0, 0, 0.5], ["Pd", "2d", "1/3", "2/3", 0.2615], ["As", "2d", "1/3", "2/3", 0.7404]], "relaxed_in": "r²SCAN+rVV10", "starting_structure": "a calculated one from the Alexandria database"}, "ground_state": {"method": "r²SCAN+rVV10", "program": "dft", "energy_above_hull_meV_per_atom": 4, "magnetic_order": "none"}, "notes_on_the_results": {"notes": ["The plasma frequency is 5.49 eV in the ab plane and 1.04 along c, with a root mean square of 4.52. On their own k-mesh, these sums have 0.68 states per eV and atom at the Fermi level.", "The resistivity times λ is 12.2 × 10⁻¹⁶ Ω m² in the ab plane and 84.8 along c, with a harmonic mean of 17.1."]}, "run_times": {"this_property": ["r²SCAN+rVV10 single point with band energies (6 atoms, 405 k-points, bands at 68 k-points): 19 s on 4 vCPUs (AMD EPYC).", "r²SCAN+rVV10 single point with band energies, 4 runs (6 atoms, 405 k-points): from 8 s (bands at 165 k-points) to 17 s (bands at 436 k-points) on 16 vCPUs (AMD EPYC), summing to 48 s.", "BoltzTraP2, band interpolation and Boltzmann transport, 3 runs (6 atoms, 4 bands): from 5 s (165 irreducible k-points) to 6 s (436 irreducible k-points) on 4 vCPUs (AMD EPYC), summing to 17 s.", "Together these used 15 vCPU-minutes."]}}